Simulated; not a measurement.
{"conductor": "NiAl (CsCl type)", "boundary": "Σ3 (111)[1-10] symmetric tilt boundary", "disorientation_deg": 60.0, "guest": "Mo in place of Ni", "series": ["The resistance that guests add to the Σ3 (111)[1-10] symmetric tilt boundary of NiAl (CsCl type)", "The resistance that Mo adds to conductors' grain boundaries"], "method": "Landauer transmission at zero bias between two semi-infinite perfect crystals, from plane-wave PAW DFT in our DFT code, in r²SCAN, PBEsol and LAK (the meta-GGA of Lebeda, Aschebrock and Kümmel), all on one structure. The junction's potential comes from a slab of 60 atoms, with about 15 Å or more of each crystal, k-points that span 38 Å or more, a Gaussian smearing of 0.1 eV and no search for lower electronic states. Each crystal's potential comes from a bulk run of its own. The plane waves fade out smoothly around 480 eV in r²SCAN, 360 eV in PBEsol and 570 eV in LAK. The conductance per area, G, is averaged over the electrons' energies at 300 K, with the atoms at rest, and is summed over 1,578 inequivalent k-points in r²SCAN, which the program refined. With G₁ and G₂ the perfect crystals' ballistic conductances, the specific resistance is 1/G − (1/G₁ + 1/G₂)/2, a formula that takes the arriving electrons' directions to be randomised. 1 fΩ m² is 10⁻¹⁵ Ω m². Those sizes and methods are of the cell with 7.04 guests per nm². The clean boundary has the same cutoffs, in its own repeat.", "structure_found_by": "The clean boundary is flat, ordered and at 0 K. 665 trials on interatomic potentials, ranked by the learned potential PET-MAD, proposed its forms, at the crystal's own composition. r²SCAN relaxed the best in a periodic bicrystal, whose boundaries are about 14 Å apart, and this is the lowest that ended soundly, or the simplest that ties with it. It was then set between two perfect crystals at r²SCAN's lattice, which were held at the offset of that bicrystal's grains, and r²SCAN relaxed the 21 Å between them again, in a slab with about 7 Å or more of each. At 1.76 guests per nm², a learned potential proposed the guest's sites, r²SCAN relaxed 2 of them, and the lowest sound one was taken. Each denser cell starts from that site in a smaller repeat, with no new search, so it needn't be the lowest form at its coverage, and whether it would form wasn't calculated. Every cell was relaxed as a bicrystal with guests at one of its two boundaries, whose grains could part and slide, and then between perfect crystals as the clean one was. The guests are an ordered array, and not a random one. The dilute guest had no moment over 0.1 μB, so no cell has spin.", "tests": "On 15 ordered grain boundaries in 11 conductors, 25 Å of each crystal in the slab changed the resistance by at most 0.5%. Relaxing a region about 10 Å thicker around each of those boundaries changed its resistance by at most 2%. As a second code, SIESTA with TBtrans repeated 200 of our smaller ordered boundaries in PBEsol, on the same structures and by the same formula. Of those, 95 had a guest, and 183 were drawn at random. It gave no result on 2 more. Our DFT code's whole resistance differed from SIESTA's by a median 1.3%, and by at most 20%. In seven null tests, in which the guest was the host's own atom in a shaken supercell, the resistance came within 1.5% of the clean boundary's, and our margin for a real change is twice that. Without the refined run, what the guests add in the main method moved by a median 0.2% of the clean boundary's resistance, and by at most 3%, in 51 cells of 19 cases. A null test at copper's coherent twin was then 3.6% off, so without that run the margin is 7% at a boundary that reflects under a tenth.", "lab_check": "We found no usable measurement of what a known amount of an impurity adds to a boundary's resistance. On elemental metals' clean boundaries this method missed its lab check, as in earlier studies, since real polycrystals resisted up to several times as much.", "the_dilute_site": {"about": "In r²SCAN, PBEsol and RPBE, on r²SCAN's structures, scaled to each method's lattice, at a fixed length and at 0 K. A negative energy favours the boundary over the guest's lowest such site in the bulk. That form was also relaxed in a larger cell, of 432 sites, and these energies count from there. In 20 tests, twice the area moved such an energy by about 0.04 eV on average (3 to 6% of the mean size), and by 0.2 eV at most. The lab check above isn't of these energies.", "sort": "in place of Ni", "distance_from_the_boundary's_plane_A": 2.58, "segregation_energy_eV": {"r²SCAN": -0.27, "PBEsol": -0.28, "RPBE": -0.24}}, "by_coverage": [{"guests_per_nm2": 1.76, "guests'_spacing_along_their_rows_and_between_those_A": [8.1, 7.0], "doubts": ["Some of these results are doubtful; see the notes after them."], "results": {"r²SCAN": {"specific_resistance_fOhm_m2": 1.01, "conductance_per_fOhm_m2": 0.5154, "perfect_crystal's_ballistic_conductance_per_fOhm_m2": 1.08, "percent_of_channels_reflected": 52.3, "program's_estimate_of_the_k_sum's_error_in_the_conductance_percent": 0.6}, "PBEsol": {"specific_resistance_fOhm_m2": 0.989, "conductance_per_fOhm_m2": 0.5227, "perfect_crystal's_ballistic_conductance_per_fOhm_m2": 1.08, "percent_of_channels_reflected": 51.7, "program's_estimate_of_the_k_sum's_error_in_the_conductance_percent": 0.7}, "LAK": {"specific_resistance_fOhm_m2": 1.04, "conductance_per_fOhm_m2": 0.5086, "perfect_crystal's_ballistic_conductance_per_fOhm_m2": 1.08, "percent_of_channels_reflected": 52.8, "program's_estimate_of_the_k_sum's_error_in_the_conductance_percent": 0.7}}, "clean_boundary's_specific_resistance_fOhm_m2": {"r²SCAN": 0.7, "PBEsol": 0.679, "LAK": 0.718}, "added_resistance_fOhm_m2": {"r²SCAN": 0.315, "PBEsol": 0.31, "LAK": 0.32}, "added_as_percent_of_the_clean": {"r²SCAN": 45, "PBEsol": 46, "LAK": 45}, "agreement": "All 3 methods with a value have it raise the resistance, by 45% to 46%.", "in_r²SCAN": {"guest's_neighbours_within_1.25_times_its_shortest_bonds_A": {"Al": [2.55, 2.55, 2.55, 2.57, 2.57, 2.57, 2.6, 2.65], "Ni": [2.77, 2.77, 2.77, 2.92, 2.92, 2.92]}, "widening_over_the_clean_boundary_A": 0.06, "grains'_slide_from_the_start_A": 0.0, "largest_change_in_a_distance_under_3.5_A_from_the_start_A": 0.03, "guest's_Bader_charge_e": -2.24}, "notes_on_the_results": {"doubts": ["In r²SCAN and PBEsol and LAK this cell or the clean one lacks the second, refined self-consistent run, so their difference is less sure."]}}, {"guests_per_nm2": 3.52, "guests'_spacing_along_their_rows_and_between_those_A": [4.0, 7.0], "doubts": ["Some of these results are doubtful; see the notes after them."], "results": {"r²SCAN": {"specific_resistance_fOhm_m2": 1.11, "conductance_per_fOhm_m2": 0.4919, "perfect_crystal's_ballistic_conductance_per_fOhm_m2": 1.08, "percent_of_channels_reflected": 54.5, "program's_estimate_of_the_k_sum's_error_in_the_conductance_percent": 0.8}, "PBEsol": {"specific_resistance_fOhm_m2": 1.06, "conductance_per_fOhm_m2": 0.504, "perfect_crystal's_ballistic_conductance_per_fOhm_m2": 1.08, "percent_of_channels_reflected": 53.5, "program's_estimate_of_the_k_sum's_error_in_the_conductance_percent": 0.7}, "LAK": {"specific_resistance_fOhm_m2": 1.14, "conductance_per_fOhm_m2": 0.4832, "perfect_crystal's_ballistic_conductance_per_fOhm_m2": 1.08, "percent_of_channels_reflected": 55.2, "program's_estimate_of_the_k_sum's_error_in_the_conductance_percent": 0.8}}, "clean_boundary's_specific_resistance_fOhm_m2": {"r²SCAN": 0.7, "PBEsol": 0.679, "LAK": 0.718}, "added_resistance_fOhm_m2": {"r²SCAN": 0.408, "PBEsol": 0.383, "LAK": 0.425}, "added_as_percent_of_the_clean": {"r²SCAN": 58, "PBEsol": 56, "LAK": 59}, "agreement": "All 3 methods with a value have it raise the resistance, by 56% to 59%.", "in_r²SCAN": {"guest's_neighbours_within_1.25_times_its_shortest_bonds_A": {"Al": [2.52, 2.56, 2.59, 2.59, 2.6, 2.6, 2.64, 2.67], "Ni": [2.7, 2.7, 2.83, 2.93, 2.93, 2.96]}, "widening_over_the_clean_boundary_A": 0.13, "grains'_slide_from_the_start_A": 0.08, "largest_change_in_a_distance_under_3.5_A_from_the_start_A": 0.15, "guest's_Bader_charge_e": -1.93}, "notes_on_the_results": {"doubts": ["In r²SCAN and PBEsol and LAK this cell or the clean one lacks the second, refined self-consistent run, so their difference is less sure."]}}, {"guests_per_nm2": 7.04, "guests'_spacing_along_their_rows_and_between_those_A": [4.0, 3.5], "doubts": ["Some of these results are doubtful; see the notes after them."], "results": {"r²SCAN": {"specific_resistance_fOhm_m2": 0.638, "conductance_per_fOhm_m2": 0.6391, "perfect_crystal's_ballistic_conductance_per_fOhm_m2": 1.08, "percent_of_channels_reflected": 40.8, "program's_estimate_of_the_k_sum's_error_in_the_conductance_percent": 0.5}, "PBEsol": {"specific_resistance_fOhm_m2": 0.648, "conductance_per_fOhm_m2": 0.6364, "perfect_crystal's_ballistic_conductance_per_fOhm_m2": 1.08, "percent_of_channels_reflected": 41.2, "program's_estimate_of_the_k_sum's_error_in_the_conductance_percent": 0.4}, "LAK": {"specific_resistance_fOhm_m2": 0.647, "conductance_per_fOhm_m2": 0.6345, "perfect_crystal's_ballistic_conductance_per_fOhm_m2": 1.08, "percent_of_channels_reflected": 41.1, "program's_estimate_of_the_k_sum's_error_in_the_conductance_percent": 0.6}}, "clean_boundary's_specific_resistance_fOhm_m2": {"r²SCAN": 0.7, "PBEsol": 0.679, "LAK": 0.718}, "added_resistance_fOhm_m2": {"r²SCAN": -0.061, "PBEsol": -0.031, "LAK": -0.071}, "added_as_percent_of_the_clean": {"r²SCAN": -9, "PBEsol": -5, "LAK": -10}, "agreement": "All 3 methods with a value have it lower the resistance, by 5% to 10%.", "in_r²SCAN": {"guest's_neighbours_within_1.25_times_its_shortest_bonds_A": {"Al": [2.61, 2.61, 2.61, 2.63, 2.63, 2.63, 2.72, 2.75], "Ni": [2.73, 2.73, 2.73, 3.0, 3.0, 3.0]}, "widening_over_the_clean_boundary_A": 0.29, "grains'_slide_from_the_start_A": 0.01, "largest_change_in_a_distance_under_3.5_A_from_the_start_A": 0.36, "guest's_Bader_charge_e": -1.22}, "notes_on_the_results": {"doubts": ["In r²SCAN and PBEsol and LAK this cell or the clean one lacks the second, refined self-consistent run, so their difference is less sure."]}}], "the_boundary": {"about": "In r²SCAN, for the clean boundary in the periodic bicrystal. A bond joins unlike atoms within 3.1 Å. An atom is disturbed if its neighbours lie, as a root mean square, over a tenth of the shortest bond from their places in either grain.", "lattice_constants_A": [2.864, 2.864, 2.864], "energy_J_m2": 0.834, "excess_volume_A3_per_A2": 0.34, "repeat's_area_A2": 14.2, "the_boundary's_plane_is": "a mirror", "disturbed_atoms_per_nm2": 35.2, "net_bonds_missing_per_nm2": 14.1, "shortest_distances_A": {"bicrystal": {"Al–Al": 2.83, "Al–Ni": 2.34, "Ni–Ni": 2.36}, "bulk": {"Al–Al": 2.86, "Al–Ni": 2.48, "Ni–Ni": 2.86}}}, "structure_at_7.04_guests_per_nm2": {"guest's_place_among_the_atoms_between_counted_from_0": 8, "repeat_in_the_plane_A": [[4.05, 0.0, 0.0], [2.025, 3.5074, 0.0]], "lower_crystal": {"fills_the_heights_below_A": 3.858, "vectors_A": [[-2.025, 3.5074, 0.0], [-4.05, 0.0, 0.0], [-2.025, 1.1691, 1.6534]], "atoms_A": [["Ni", 3.039, 1.757, 4.271], ["Al", 3.039, 1.757, 6.751]]}, "atoms_between_A": [["Ni", 3.039, 1.757, 4.29], ["Al", 1.015, 0.588, 5.088], ["Ni", 5.065, 2.926, 5.927], ["Al", 3.04, 1.757, 6.775], ["Ni", 1.015, 0.588, 7.538], ["Al", 5.065, 2.926, 8.428], ["Ni", 3.04, 1.757, 9.274], ["Al", 1.015, 0.588, 9.982], ["Mo", 5.065, 2.926, 11.149], ["Al", 3.04, 1.757, 12.364], ["Ni", 1.015, 0.588, 12.56], ["Al", 5.065, 2.926, 13.903], ["Ni", 1.015, 0.588, 14.965], ["Al", 3.04, 1.757, 15.618], ["Ni", 5.066, 2.926, 16.434], ["Al", 1.016, 0.588, 17.34], ["Ni", 3.041, 1.757, 18.11], ["Al", 5.066, 2.926, 18.954], ["Ni", 1.016, 0.588, 19.797], ["Al", 3.041, 1.757, 20.601], ["Ni", 5.066, 2.926, 21.447], ["Al", 1.016, 0.588, 22.261], ["Ni", 3.041, 1.757, 23.084], ["Al", 5.066, 2.926, 23.918]], "upper_crystal": {"fills_the_heights_above_A": 24.323, "vectors_A": [[2.025, -3.5074, 0.0], [4.05, 0.0, 0.0], [2.025, -1.1691, 1.6534]], "atoms_A": [["Ni", 3.041, 1.757, 18.123], ["Al", 3.041, 1.757, 20.603]]}}, "run_times": ["r²SCAN relaxation between two leads, in our DFT code, 2 runs (40 to 41 atoms): 14 to 194 s each on 16 vCPUs (AMD EPYC, Intel Xeon).", "r²SCAN relaxation of a bicrystal and its third vector, in our DFT code, 2 runs (128 atoms): 12 to 115 s each on 32 vCPUs (AMD EPYC, Intel Xeon).", "r²SCAN relaxation between two leads, in our DFT code, 2 runs (82 to 164 atoms): 129 to 280 s each on 32 vCPUs (Intel Xeon).", "r²SCAN transmission in our DFT code, 2 runs (122 to 244 atoms): 781 to 4,472 s each on 32 vCPUs (AMD EPYC, Intel Xeon).", "PBEsol transmission in our DFT code, 2 runs (122 to 244 atoms): 650 to 2,045 s each on 32 vCPUs (AMD EPYC, Intel Xeon).", "LAK transmission in our DFT code, 2 runs (122 to 244 atoms): 1,213 to 5,306 s each on 32 vCPUs (AMD EPYC, Intel Xeon).", "r²SCAN transmission in our DFT code, 2 runs (60 to 61 atoms): 159 to 4,676 s each on 16 vCPUs (Intel Xeon, Intel Xeon 6975P-C).", "PBEsol transmission in our DFT code, 2 runs (60 to 61 atoms): 201 to 1,135 s each on 16 vCPUs (Intel Xeon).", "LAK transmission in our DFT code, 2 runs (60 to 61 atoms): 148 to 1,461 s each on 16 vCPUs (AMD EPYC, Intel Xeon).", "r²SCAN relaxation of a bicrystal and its third vector, in our DFT code, 4 runs (32 to 64 atoms): 16 to 263 s each on 16 vCPUs (AMD EPYC, Intel Xeon)."]}